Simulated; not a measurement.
{"material": "TiN(001) on AlF₃(01−12) (rhombohedral trifluoride structure)", "family": "metal films on oxides and halides", "design": {"metal": "TiN(001)", "substrate": "AlF3(01-12)"}, "interface": "TiN(001) on AlF₃(01−12) (rhombohedral trifluoride structure)", "metal_structure": "rock salt", "model": "A clean film on a clean face, at 0 K. It is strained to a common cell with at least six of its atoms to a layer, and never to a smaller one or a multiple of that, even where the two lattices match, so it usually meets the face at many different sites. The work of adhesion is the work to part them, or twice the metal's surface energy if that is less. The contact angle follows from it by the Young–Dupré equation.", "method": "r²SCAN+rVV10 with PAW at 450 eV, in the DFT code. The learned potential PET-MAD searched for the face's reconstruction and the film's placing, and DFT relaxed the lowest that it found, with the ceramic's lower half held and the film's outer layers rigid. There is no dipole correction. Each material's crystal and surface energy, and an insulator's band edges, were calculated once beforehand, and aren't among this design's timed runs.", "check_against_measurements": {"summary": "The work of adhesion was compared with published wetting, mostly read at second hand (Harding 1970, Ogino 1973, Li 1992, Gladkikh 2015, and others). Nearly all is of liquid drops, whose works were divided by 0.78, the median ratio of the liquids' measured tensions to the calculated surface energies. On 46 pairs, changes were 0.73 J/m² off, against 0.84 for predicting none, but changes of substrate alone were no better than predicting none, and Fe, Co and Ni on silica came out about 1 J/m² too low. So the least change is supported only for a change of metal. A single contact angle, fitted to all pairs, does better, at 0.60. Pairs that reacted in the laboratory were left out, though some are allowed here, such as Ti on MgO. The angle was not scored, and the height and the barrier are unchecked. Three pairs that were found later, on Y₂O₃ and BaTiO₃, were missed by 0.4 to 0.6 J/m², and leave those figures nearly as they are. Only 16 of the listed crystals were compared, so the rest are unchecked, as are films of Sb, Bi and compounds.", "properties": {"work of adhesion": {"bar": "missed, with an error in a change of 0.73 J/m² where at most 0.45 was allowed, and 73% of signs right where 80% were needed", "least_change_taken_as_resolved": "0.8 J/m²"}}, "failed": {"a work of adhesion's change between two substrates": "an error in a change of 0.68 J/m², against a bar of 0.45 and 0.60 for predicting no change"}}, "known_limit": "The work to part is the strained film's, while the metal's surface energy is the unstrained one. The contact angle, the cap on the work of adhesion and any interface energy therefore mix the two, and may be biased where the strain changes the film's area by over 5%, as it does in this cell. The size of that bias wasn't calculated.", "warnings": ["This face is polar, so half of its outermost plane was moved to the slab's other side. A real one may be compensated otherwise.", "The film is perfectly ordered, and none of its elements is let gather at a face. Its contact angle is only formal."], "work_of_adhesion_J_per_m2": 0.44, "work_to_part_J_per_m2": 0.44, "work_to_part_before_sides_relax_J_per_m2": 0.61, "work_to_part_by_PET_MAD_J_per_m2": 0.45, "contact_angle_degrees": 139, "metal_surface_energy_J_per_m2": 1.78, "ceramic_surface_energy_mean_of_both_faces_J_per_m2": 1.2, "first_layer_above_highest_ceramic_atom_angstrom": 2.1, "first_layer_to_nearest_ceramic_atom": {"N–F": {"least_angstrom": 2.64, "mean_angstrom": 2.93}, "N–Al": {"least_angstrom": 3.86, "mean_angstrom": 4.1}, "Ti–F": {"least_angstrom": 2.18, "mean_angstrom": 3.0}, "Ti–Al": {"least_angstrom": 3.81, "mean_angstrom": 4.14}}, "in_the_top_angstrom_of_a_cell_of_the_bare_face": "1 F", "area_angstrom2": 48.0, "film_principal_strains": [0.0589, 0.0164], "angle_as_laid_between_film_shortest_in_plane_bond_and_face_shortest_repeat_degrees": 27.5, "k_mesh": [4, 4, 1], "electron_barrier_with_HSE06_edges_eV": 1.12, "ceramic_HSE06_gap_on_its_mesh_eV": 10.71, "barrier_range_over_the_middle_atoms_eV": 1.21, "barrier_definition": "The bulk's HSE06 conduction edge, lined up on the electrostatic potential at the slab's middle atoms, less the slab's r²SCAN+rVV10 Fermi level. The range is the span of those atoms' line-ups. That span is between single sites of a thin, relaxed slab, and isn't the mean's error. In 173 test designs the innermost atoms alone moved the mean by at most about 0.25 eV.", "bulk_HSE06_and_r2SCAN_edges_seconds_on_16_CPUs": 45, "crystals": ["AlF₃ is indexed in R-3c, with a = 4.802 Å, c = 12.491 Å, as DFT relaxed it. It started from the Crystallography Open Database's entry 1000467, which PET-MAD relaxed first."], "structure_relaxed_by_PET_MAD": {"cell_angstrom": [[4.802, 5.002, 0.0], [-4.802, 5.002, 0.0], [0.0, 0.0, 29.886]], "elements": ["F", "F", "F", "F", "F", "F", "Al", "Al", "Al", "Al", "F", "F", "F", "F", "F", "F", "F", "F", "F", "F", "F", "F", "Al", "Al", "Al", "Al", "F", "F", "F", "F", "F", "F", "F", "F", "F", "F", "F", "F", "Al", "Al", "Al", "Al", "F", "F", "F", "F", "F", "F", "Ti", "Ti", "Ti", "Ti", "Ti", "N", "N", "N", "N", "N", "Ti", "Ti", "Ti", "Ti", "Ti", "N", "N", "N", "N", "N", "Ti", "Ti", "Ti", "Ti", "Ti", "N", "N", "N", "N", "N", "Ti", "Ti", "Ti", "Ti", "Ti", "N", "N", "N", "N", "N"], "positions_angstrom": [[-1.917, 7.201, 5.5], [-1.917, 2.199, 5.5], [-3.512, 5.631, 6.813], [1.29, 5.631, 6.813], [0.893, 3.173, 6.856], [0.893, 8.175, 6.856], [0.002, 4.584, 7.382], [0.002, 9.586, 7.382], [-2.433, 7.102, 7.082], [2.368, 7.102, 7.082], [3.357, 3.596, 7.564], [-1.445, 3.596, 7.564], [-1.032, 5.992, 7.54], [3.769, 5.992, 7.54], [-2.861, 7.006, 8.924], [1.941, 7.006, 8.924], [0.547, 4.514, 9.027], [-4.255, 4.514, 9.027], [-0.957, 7.931, 10.357], [-0.957, 2.928, 10.357], [-1.443, 5.43, 10.357], [3.358, 5.43, 10.357], [-2.401, 6.913, 10.707], [2.401, 6.913, 10.707], [-0.0, 4.412, 10.707], [0.0, 9.414, 10.707], [1.433, 3.375, 11.13], [1.443, 8.379, 11.136], [-3.828, 5.891, 11.12], [0.963, 5.89, 11.122], [-0.498, 9.309, 12.529], [-0.438, 4.321, 12.554], [-1.798, 6.868, 12.414], [2.929, 6.723, 12.423], [-3.395, 5.342, 13.741], [1.344, 5.25, 14.205], [0.968, 2.723, 14.044], [0.895, 7.655, 13.904], [-0.138, 4.174, 14.349], [0.035, 9.248, 14.286], [-2.365, 6.755, 14.03], [2.366, 6.674, 14.05], [-1.443, 8.158, 14.675], [-1.619, 3.14, 14.491], [-1.132, 5.685, 14.67], [3.726, 5.696, 14.67], [0.033, 3.9, 16.047], [0.786, 9.336, 15.85], [-0.438, 13.669, 18.14], [-1.46, 10.669, 18.244], [2.431, 12.648, 18.252], [-3.413, 14.653, 18.141], [0.485, 16.66, 18.242], [0.485, 11.656, 18.08], [-0.51, 8.639, 18.133], [-1.438, 15.688, 18.067], [-2.405, 12.636, 18.055], [1.482, 14.688, 18.138], [1.423, 14.653, 20.213], [0.482, 11.657, 20.189], [-0.458, 8.668, 20.214], [-1.457, 15.614, 20.182], [-2.384, 12.709, 20.183], [-0.471, 13.656, 20.157], [-1.443, 10.669, 20.188], [2.409, 12.65, 20.192], [-3.364, 14.663, 20.152], [0.485, 16.66, 20.185], [-0.476, 13.661, 22.273], [-1.436, 10.66, 22.273], [2.405, 12.661, 22.273], [-3.357, 14.662, 22.273], [0.484, 16.662, 22.273], [0.484, 11.66, 22.273], [-0.476, 8.659, 22.273], [-1.436, 15.662, 22.273], [-2.396, 12.661, 22.273], [1.445, 14.662, 22.273], [1.445, 14.662, 24.386], [0.484, 11.66, 24.386], [-0.476, 8.659, 24.386], [-1.436, 15.662, 24.386], [-2.396, 12.661, 24.386], [-0.476, 13.661, 24.386], [-1.436, 10.66, 24.386], [2.405, 12.661, 24.386], [-3.357, 14.662, 24.386], [0.484, 16.662, 24.386]]}, "structure_relaxed_by_DFT": {"cell_angstrom": [[4.802, 5.002, 0.0], [-4.802, 5.002, 0.0], [0.0, 0.0, 29.886]], "elements": ["F", "F", "F", "F", "F", "F", "Al", "Al", "Al", "Al", "F", "F", "F", "F", "F", "F", "F", "F", "F", "F", "F", "F", "Al", "Al", "Al", "Al", "F", "F", "F", "F", "F", "F", "F", "F", "F", "F", "F", "F", "Al", "Al", "Al", "Al", "F", "F", "F", "F", "F", "F", "Ti", "Ti", "Ti", "Ti", "Ti", "N", "N", "N", "N", "N", "Ti", "Ti", "Ti", "Ti", "Ti", "N", "N", "N", "N", "N", "Ti", "Ti", "Ti", "Ti", "Ti", "N", "N", "N", "N", "N", "Ti", "Ti", "Ti", "Ti", "Ti", "N", "N", "N", "N", "N"], "positions_angstrom": [[-1.917, 7.201, 5.5], [-1.917, 2.199, 5.5], [-3.512, 5.631, 6.813], [1.29, 5.631, 6.813], [0.893, 3.173, 6.856], [0.893, 8.175, 6.856], [0.002, 4.584, 7.382], [0.002, 9.586, 7.382], [-2.433, 7.102, 7.082], [2.368, 7.102, 7.082], [3.357, 3.596, 7.564], [-1.445, 3.596, 7.564], [-1.032, 5.992, 7.54], [3.769, 5.992, 7.54], [-2.861, 7.006, 8.924], [1.941, 7.006, 8.924], [0.547, 4.514, 9.027], [-4.255, 4.514, 9.027], [-0.957, 7.931, 10.357], [-0.957, 2.928, 10.357], [-1.443, 5.43, 10.357], [3.358, 5.43, 10.357], [-2.401, 6.913, 10.707], [2.401, 6.913, 10.707], [0.0, 4.412, 10.707], [0.0, 9.414, 10.707], [1.443, 3.388, 11.054], [1.452, 8.391, 11.063], [-3.838, 5.904, 11.049], [0.951, 5.905, 11.04], [-0.461, 9.319, 12.473], [-0.431, 4.34, 12.475], [-1.845, 6.876, 12.401], [2.867, 6.725, 12.414], [-3.388, 5.363, 13.694], [1.367, 5.252, 14.077], [0.976, 2.764, 13.899], [0.909, 7.685, 13.854], [-0.1, 4.194, 14.305], [0.062, 9.264, 14.279], [-2.37, 6.778, 14.072], [2.373, 6.696, 14.105], [-1.422, 8.197, 14.612], [-1.583, 3.182, 14.401], [-1.082, 5.7, 14.583], [3.768, 5.708, 14.602], [0.096, 3.901, 15.964], [0.837, 9.336, 15.805], [-0.458, 13.709, 18.062], [-1.436, 10.692, 18.138], [2.433, 12.659, 18.14], [-3.383, 14.62, 18.053], [0.499, 16.659, 18.14], [0.49, 11.658, 18.003], [-0.498, 8.646, 18.049], [-1.41, 15.672, 17.99], [-2.392, 12.668, 17.963], [1.487, 14.691, 18.065], [1.438, 14.66, 20.126], [0.499, 11.664, 20.106], [-0.454, 8.672, 20.125], [-1.449, 15.635, 20.104], [-2.367, 12.703, 20.103], [-0.463, 13.668, 20.068], [-1.43, 10.675, 20.077], [2.417, 12.66, 20.077], [-3.355, 14.666, 20.057], [0.495, 16.668, 20.078], [-0.467, 13.667, 22.177], [-1.428, 10.666, 22.177], [2.414, 12.666, 22.177], [-3.348, 14.667, 22.177], [0.493, 16.668, 22.177], [0.493, 11.666, 22.177], [-0.467, 8.665, 22.177], [-1.428, 15.668, 22.177], [-2.388, 12.666, 22.177], [1.454, 14.667, 22.177], [1.453, 14.667, 24.29], [0.493, 11.666, 24.29], [-0.467, 8.665, 24.29], [-1.428, 15.668, 24.29], [-2.388, 12.666, 24.29], [-0.467, 13.667, 24.29], [-1.428, 10.666, 24.29], [2.414, 12.666, 24.29], [-3.348, 14.667, 24.29], [0.493, 16.668, 24.29]]}, "run_times": ["search of a film's placings with PET-MAD (88 atoms): 67 s on 16 vCPUs (AMD EPYC).", "r²SCAN+rVV10 relaxation of a slab, 5 runs (40 to 88 atoms): 33 to 151 s each on 16 vCPUs (AMD EPYC, Intel Xeon).", "r²SCAN+rVV10 levels of a slab (88 atoms): 36 s on 16 vCPUs (AMD EPYC)."]}